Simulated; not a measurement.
{"formula": "KYb(CO3)2", "space_group": "C2/c", "property": "magnetic ground state among collinear orders", "method": {"name": "r²SCAN", "program": "dft", "known_error": "On compounds of Ce, Yb and the actinides in our tests, it told rightly whether a magnet has a net moment or is an antiferromagnet in 29 of 41, and gave moments to 30 of 43 that have no magnetic order."}, "notes": ["The moments are spins alone, and a site's is that within a sphere whose radius is about 0.4 of its atom's shortest bond.", "The values with spin–orbit coupling rest on a further run, with no atom moved and the spins started along c. All the others leave it out.", "r²SCAN binds trivalent Yb too weakly, by about 0.6 eV for each Yb atom beyond its usual error, and divalent YbCl₂ by 0.4, in our tests against measurement. It also puts Yb's filled 4f levels too high, which narrows the gap of a compound of divalent Yb or closes it.", "Beside the open 4f shell of trivalent Ce, Eu or Yb, the gap in r²SCAN usually opens at the 4f levels, and was 4 to 8 times too narrow in our tests on five oxides."], "caution": "Some of these results are doubtful; see the notes after them.", "values": {"magnetic_order": "ferromagnetic", "kind_of_order_is_decided_in_this_method": false, "net_moment_μB_per_formula_unit": 1.0, "magnetisation_T": 0.092, "site_moments_μB": {"Yb": 0.91}, "with_spin_orbit": {"sizes_of_spin_moments_μB": {"Yb": 0.84}, "net_spin_moment_μB_per_formula_unit": 0.92}, "without_it_on_the_same_k_points": {"sizes_of_spin_moments_μB": {"Yb": 0.91}, "net_spin_moment_μB_per_formula_unit": 1.0}, "list_of_orders": [{"order": "parallel spins", "energy_meV_per_magnetic_atom": 0}, {"order": "spins opposed in half of the Yb–Yb pairs at 3.84 Å and half at 5.30 Å", "energy_meV_per_magnetic_atom": 0.0}, {"order": "spins opposed in none of the Yb–Yb pairs at 3.84 Å and half at 5.30 Å", "energy_meV_per_magnetic_atom": 0.1}, {"order": "spins opposed in none of the Yb–Yb pairs at 3.84 Å and all at 5.30 Å", "energy_meV_per_magnetic_atom": 0.1}, {"order": "spins opposed in all of the Yb–Yb pairs at 3.84 Å and all at 5.30 Å", "energy_meV_per_magnetic_atom": 0.3}]}, "structure": {"cell": {"a": 8.372, "b": 9.444, "c": 6.835, "beta": 110.31}, "sites": [["K", "4e", 0, 0.1235, 0.25], ["Yb", "4e", 0, 0.5926, 0.25], ["C", "8f", 0.232, 0.3763, 0.2538], ["O", "8f", 0.0836, 0.3836, 0.104], ["O", "8f", 0.1727, 0.2302, 0.727], ["O", "8f", 0.2309, 0.0196, 0.6184]], "relaxed_in": "r²SCAN", "starting_structure": "a calculated one from the Materials Project"}, "ground_state": {"method": "r²SCAN", "program": "dft", "energy_above_hull_meV_per_atom": 0}, "notes_on_the_results": {"notes": ["By their coarse meshes of k-points, the list's energies can be several meV off.", "The lowest orders that were compared lie within 1 meV per magnetic atom of each other, so in this method the crystal would order only below about 10 K, if at all, unless other pairs of spins couple more strongly.", "The magnetic order is undecided, since the lowest states are too close to rank with confidence. One of them has opposed spins and no net moment, and the values are for another.", "This is the lowest state found from 11 collinear starts. The list's distances and energies, per Yb, are from rougher runs with fewer k-points, on the structure relaxed from parallel spins. With the full k-points, and relaxed only where that promised a gain, the best other state lies 0.1 meV per Yb higher. In the rougher runs, an opposed order at +0.1 meV per Yb has a gap in r²SCAN that is 0.12 eV wider than parallel spins'. The list leaves out further states, from +0.2 up."]}}